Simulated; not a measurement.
{"formula": "RbCuZrTe3", "space_group": "P2_1/m", "property": "electric field gradients and quadrupole couplings", "method": {"name": "r²SCAN+rVV10", "program": "dft", "known_error": "In our tests on 74 crystals, 83 quadrupole couplings of various elements lay typically 10% from the measured ones, and within 25% four times in five, though small ones can be far off."}, "notes": ["The gradients are for atoms at rest. Vzz is the tensor's principal value of largest size. A coupling is the size of eQVzz/h, for the isotope's tabulated quadrupole moment Q (Stone, IAEA, INDC(NDS)-0833, 2021). A site's number counts its element's sites in the structure's order.", "Spin–orbit coupling is left out, which can move the gradients at and beside Te. In our tests it moved some heavy elements' by next to nothing, and Bi's in Bi₂Se₃ by over half.", "The remaining notes are on the crystal's structure and ground state.", "r²SCAN+rVV10 puts Cu's and Ag's filled d levels too high, so such a compound's gap is typically 0.6 to 1.1 eV too narrow, and can close.", "With spin–orbit coupling a gap in r²SCAN+rVV10 is usually too narrow, so it needn't be nearer the real one than the gap without."], "structure": {"cell": {"a": 8.998, "b": 4.158, "c": 10.886, "beta": 113.37}, "sites": [["Rb", "2e", 0.2302, 0.25, 0.2033], ["Cu", "2e", 0.4138, 0.25, 0.8935], ["Zr", "2e", 0.8006, 0.25, 0.3315], ["Te", "2e", 0.416, 0.25, 0.6552], ["Te", "2e", 0.7313, 0.25, 0.0547], ["Te", "2e", 0.9521, 0.25, 0.6302]], "relaxed_in": "r²SCAN+rVV10", "starting_structure": "a calculated one from the Open Quantum Materials Database"}, "values": {"sites": {"Rb": {"Vzz_1e21_V_per_m2": -2.63, "asymmetry": 0.47, "isotope": "87Rb", "quadrupole_coupling_size_MHz": 8.49, "highest_NQR_line_MHz": 4.39}, "Cu": {"Vzz_1e21_V_per_m2": 1.9, "asymmetry": 0.03, "Vzz_axis": "at 23° to its shortest bond (to Te)", "isotope": "63Cu", "quadrupole_coupling_size_MHz": 10.1, "highest_NQR_line_MHz": 5.07}, "Zr": {"Vzz_1e21_V_per_m2": -3.45, "asymmetry": 0.02, "isotope": "91Zr", "quadrupole_coupling_size_MHz": 14.7, "highest_NQR_line_MHz": 4.4}, "Te1": {"Vzz_1e21_V_per_m2": 16.2, "asymmetry": 0.35}, "Te2": {"Vzz_1e21_V_per_m2": -13.4, "asymmetry": 0.28}, "Te3": {"Vzz_1e21_V_per_m2": -6.04, "asymmetry": 0.42}}}, "ground_state": {"method": "r²SCAN+rVV10", "program": "dft", "energy_above_hull_meV_per_atom": 0, "magnetic_order": "none"}, "notes_on_the_results": {"notes": ["By Löwdin's projections, Cu's d orbitals hold 9.80 electrons, and dxy + dx²−y² − (dxz + dyz)/2 − dz² is +0.04, with z along the axis of Vzz. These counts move charge from anions to cations, so they compare only between sites with like neighbours, and to about 0.03 electron. A positive imbalance makes Vzz more positive, but uneven p orbitals, which aren't counted, often outweigh it."]}, "run_times": {"this_property": ["r²SCAN+rVV10 single point with electric field gradients (12 atoms, 120 k-points): 25 s on 16 vCPUs (Intel Xeon).", "r²SCAN+rVV10 single point (12 atoms, 120 k-points): 33 s on 16 vCPUs (Intel Xeon).", "Together these used 15 vCPU-minutes."]}}